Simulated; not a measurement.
{"formula": "NbV2Al2", "space_group": "C2/m", "property": "plasma frequency and Fermi velocity", "method": {"name": "r²SCAN", "program": "The DFT code and BoltzTraP2 26.3.1", "known_error": "In our tests on 28 metals, its plasma frequencies missed the measured ones by 13% in the median and were mostly too high, most of all in the magnets Fe and FeSn, at 1.7 and 2.6 times the measured."}, "notes": ["BoltzTraP2 interpolated the bands from 2100 irreducible k-points. The sums over the Fermi surface are at 300 K, without spin–orbit coupling. The plasma frequency is Drude's, unscreened. All electrons are taken to have one mean free path λ, which isn't calculated. Correlations that make electrons heavier are left out.", "These are the figures of the magnetic order that is given, and can change much with that order."], "caution": "The crystal's structure or ground state is in some doubt; see the notes after the results.", "structure": {"cell": {"a": 9.427, "b": 3.284, "c": 6.738, "beta": 133.1}, "sites": [["Nb", "2a", 0, 0, 0], ["V", "4i", 0.3917, 0, 0.6126], ["Al", "4i", 0.1826, 0, 0.7751]], "relaxed_in": "r²SCAN", "starting_structure": "a calculated one from the Alexandria database"}, "values": {"plasma_frequency_eV": 3.27, "rms_fermi_velocity_1e5_m_per_s": 3.8, "resistivity_times_mean_free_path_1e-16_ohm_m2": 18.5, "lowest_plasma_frequency_eV": 2.38, "highest_plasma_frequency_eV": 4.13, "resistivity_times_mean_free_path_along_best_axis_1e-16_ohm_m2": 12.1, "resistivity_times_mean_free_path_along_worst_axis_1e-16_ohm_m2": 31.7}, "ground_state": {"method": "r²SCAN", "program": "dft", "energy_above_hull_meV_per_atom": 129, "magnetic_order": "antiferromagnetic", "kind_of_order_is_decided_in_this_method": false}, "notes_on_the_results": {"notes": ["The plasma frequency is 4.13 eV along b, 3.05 normal to the ab plane and 2.38 along a, with a root mean square of 3.27. On their own k-mesh, these sums have 0.43 states per eV and atom at the Fermi level.", "The resistivity times λ is 12.1 × 10⁻¹⁶ Ω m² along b, 21.1 at 6° from the normal to the ab plane and 31.7 at 6° from a, with a harmonic mean of 18.5.", "The remaining notes are on the crystal's structure and ground state.", "The magnetic order is undecided, since the lowest states are too close to rank with confidence. Only some starts reach its moments, and DFT often gives such a metal moments that the real one lacks, so this one's may not be real."]}, "run_times": {"this_property": ["r²SCAN single point with band energies, 6 runs (5 atoms, 1,176 k-points, spin-polarised): from 20 s (bands at 320 k-points) to 27 s (bands at 1,050 k-points) on 16 vCPUs (AMD EPYC), summing to 2.3 min.", "BoltzTraP2, band interpolation and Boltzmann transport, 3 runs (5 atoms, 8 bands): from 8 s (275 irreducible k-points) to 27 s (2,100 irreducible k-points) on 4 vCPUs (AMD EPYC), summing to 43 s.", "Together these used 39 vCPU-minutes."]}}